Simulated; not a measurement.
{"formula": "Ce2CdN2Te2", "space_group": "P4_2/nmc", "property": "electric field gradients and quadrupole couplings", "method": {"name": "r²SCAN", "program": "dft", "known_error": "In our tests on 74 crystals, 83 quadrupole couplings of various elements lay typically 10% from the measured ones, and within 25% four times in five, though small ones can be far off."}, "notes": ["The gradients are for atoms at rest. Vzz is the tensor's principal value of largest size. A coupling is the size of eQVzz/h, for the isotope's tabulated quadrupole moment Q (Stone, IAEA, INDC(NDS)-0833, 2021).", "Spin–orbit coupling is left out, which can move the gradients at and beside Ce and Te. In our tests it moved some heavy elements' by next to nothing, and Bi's in Bi₂Se₃ by over half.", "The remaining notes are on the crystal's structure and ground state.", "With spin–orbit coupling a gap in r²SCAN is usually too narrow, so it needn't be nearer the real one than the gap without."], "caution": "The crystal's structure or ground state is in some doubt; see the notes after the results.", "structure": {"origin_choice": 2, "cell": {"a": 4.075, "c": 19.895}, "sites": [["Ce", "4d", 0.25, 0.25, 0.0542], ["Cd", "2a", 0.75, 0.25, 0.75], ["N", "4c", 0.75, 0.25, 0.5006], ["Te", "4d", 0.25, 0.25, 0.3481]], "relaxed_in": "r²SCAN", "starting_structure": "a calculated one, made by putting other elements into a structure from the Materials Project or the Crystallography Open Database and relaxing it with the learned potential PET-OMat"}, "values": {"sites": {"Ce": {"Vzz_1e21_V_per_m2": null}, "Cd": {"Vzz_1e21_V_per_m2": -5.05, "asymmetry": 0.0}, "N": {"Vzz_1e21_V_per_m2": 0.6, "asymmetry": 0.01, "Vzz_axis": "along c", "isotope": "14N", "quadrupole_coupling_size_MHz": 0.294, "highest_NQR_line_MHz": 0.221}, "Te": {"Vzz_1e21_V_per_m2": -18.8, "asymmetry": 0.36}}}, "ground_state": {"method": "r²SCAN", "program": "dft", "energy_above_hull_meV_per_atom": 45, "magnetic_order": "none"}, "notes_on_the_results": {"notes": ["In 10²¹ V/m², Vzz comes out as +16.0 (asymmetry 0.03) at Ce. That isn't given as a value, since the f shell may be partly filled, and this calculation can't be relied on for which of its orbitals are filled.", "By Löwdin's projections, N's p orbital along the axis of Vzz holds 1.33 electrons, and the two across it 1.31 each on average. These counts move charge from anions to cations, so they compare only between sites with like neighbours, and to about 0.03 electron. In our tests an imbalance of under 0.2 electron followed the gradient poorly.", "The remaining notes are on the crystal's structure and ground state.", "Without spin–orbit coupling, a narrow gap in r²SCAN of a compound of Sb, Te, Hg or Tl can be too wide as well as too narrow."]}, "run_times": {"this_property": ["r²SCAN single point with electric field gradients (14 atoms, 128 k-points): 72 s on 4 vCPUs (Intel Xeon).", "r²SCAN single point (14 atoms, 128 k-points): 89 s on 4 vCPUs (Intel Xeon).", "Together these used 11 vCPU-minutes."]}}